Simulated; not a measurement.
{"formula": "HgZn2S3", "space_group": "Fdd2", "property": "band gap", "method": {"name": "HSE06, without phonons or spin–orbit coupling, but for the values that name the coupling", "program": "dft", "known_error": "In our tests on 150 semiconductors to which it gave 1 to 4 eV, HSE06 missed the measured gap by 0.3 eV on average, and was up to about 1 eV too narrow in ionic ones."}, "notes": ["The change that spin–orbit coupling makes to the gap is from HSE06 made self-consistent with it."], "values": {"band_gap_eV": 2.11, "gap_type": "direct", "valence_top_at": "Γ", "conduction_bottom_at": "Γ", "least_direct_gap_eV": 2.11, "band_gap_with_spin_orbit_eV": 2.09, "least_direct_gap_with_spin_orbit_eV": 2.09}, "structure": {"cell": {"a": 7.88, "b": 23.652, "c": 11.056}, "sites": [["Hg", "16b", 0.0033, 0.1707, 0], ["Zn", "8a", 0, 0, 0.4993], ["Zn", "8a", 0, 0, 0.9994], ["Zn", "16b", 0.0003, 0.165, 0.4996], ["S", "16b", 0.0012, 0.2584, 0.1338], ["S", "16b", 0.0161, 0.4207, 0.6224], ["S", "16b", 0.0174, 0.0824, 0.617]], "relaxed_in": "r²SCAN", "starting_structure": "a calculated one from the Alexandria database"}, "ground_state": {"method": "r²SCAN", "program": "dft", "energy_above_hull_meV_per_atom": 21, "band_gap_eV": 1.46, "band_gap_with_spin_orbit_eV": 1.45, "magnetic_order": "none"}, "run_times": {"this_property": ["HSE06 single point (24 atoms, 32 k-points): 36 s on 32 vCPUs (AMD EPYC).", "HSE06 single point (24 atoms, 9 k-points): 25 s on 16 vCPUs (AMD EPYC).", "HSE06+SOC single point (24 atoms, 9 k-points): 78 s on 32 vCPUs (AMD EPYC).", "Together these used 67 vCPU-minutes."]}}